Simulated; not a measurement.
{"molecule": "n-C4F9", "what": "The cross section and rate for the ionisation of nonafluorobutyl radical by electrons, with its polarisability, in the gas", "formula": "C4F9", "smiles": "F[C](F)C(F)(F)C(F)(F)C(F)(F)F", "about": "Each species is calculated as one molecule in vacuum, in its lowest form found. Molecules are chosen to fill series, and some have never been made.", "series": ["The ions of perfluorinated radicals, in the gas"], "method": {"structure": "The lowest form found of the neutral, a doublet, from starts that the learned potential OrbMol-v2 proposed. It was relaxed in ωB97X-D3(BJ), in PySCF.", "cross_section": "The binary-encounter-Bethe (BEB) model of Kim and Rudd (Phys. Rev. A 50, 3954), a formula with no fitted constant, on the binding and kinetic energies of Hartree–Fock orbitals from PySCF 2.15.1. Those are in def2-TZVP. The level with the largest share (98%) of the orbital that ωB97X-D3(BJ)'s ion lacks is moved to ωB97M-V's vertical ionisation energy, as is any that lies above that, and the others keep Hartree–Fock's energies, which are often too deep. The rates depend strongly on those levels, so they're rougher than the peak. It's the total over all the ions that a collision gives, but leaves out excitation followed by autoionisation. Orbitals of like energies are listed together.", "on_G₀W₀'s_levels": "The same sum, on ωB97X-D3(BJ)'s orbitals in that basis, with their binding energies from PySCF's G₀W₀ (density-fitted, by analytic continuation), and with no level moved. Each estimates a band of the photoelectron spectrum, without spin–orbit coupling, though beyond about 20 eV a real band often breaks up into satellites. Levels that DFT puts deeper than 40 eV only keep DFT's energies, and are marked so. A level's make-up is Löwdin's, in the free atoms' orbitals. Each spin has levels of its own, which only roughly stand for the ion's multiplets.", "dipole_and_polarisability": "ωB97M-V without its VV10 term, in PySCF, with all electrons in x2c-TZVPPall and diffuse functions. The polarisability is the electronic part alone, from the dipole in small static fields."}, "checks_against_measurements": ["On 13 measured peak cross sections of main-group molecules (etchants, CO2 and halides of Si, Ga, Ge and Sn), BEB on Hartree–Fock's levels is off by a mean of 1.54 Å² (20.6%), and it misses the limits that were set beforehand (20% in values, 50% in their differences, and 85% of those with the right sign). Its mean signed error is -9.8%, and its largest is 3.71 Å². Its differences between related molecules are 38% off, and 10 of the 11 that are clearly not zero have the right sign. On those 13, BEB on G₀W₀'s levels is off by 22.7%, and misses the limits too. On 7 more (alcohols, oxides of nitrogen and C2H2), which are too few to judge, the two are off by 12.5% and 20.6%, or 16.1% and 19.5% with a rough value for SiMe4.", "The rates, and the cross sections away from the peak, aren't checked.", "On 240 measured photoelectron bands up to 20 eV, of 50 small closed-shell molecules with no metal (matched in order), G₀W₀ is off by a mean of 0.24 eV (1.6%) and at most 1.0 eV, which passes the limit of 3% that was set beforehand. On 58 measured first bands of closed shells, many with heavy atoms, G₀W₀ is off by a mean of 0.15 eV (1.3%) and at most 0.5 eV, which passes the limit of 3% that was set beforehand. Radicals' aren't checked.", "On 16 measured polarisabilities (of hydrides, halides, three metallocenes and OsO4), ωB97M-V is off by a mean of 0.31 Å³ (3.6%), which passes the limit of 6% that was set beforehand, as do its trends. It had no case like this one, so this counts as unchecked."], "vertical_ionisation_energy_eV": {"ωB97M-V": 10.13, "PBE0-D3(BJ)": 10.26, "r²SCAN-D4": 9.99, "B2GP-PLYP-D3(BJ)": 10.31}, "Hartree–Fock_orbitals_[binding_eV,kinetic_eV,electrons]": [[12.5, 63.6, 1, "moved to the ionisation energy"], [15.3, 76.3, 1], [15.7, 77.2, 1], [17.2, 80.8, 2], [17.8, 81.7, 2], [18.7, 93.5, 9], [19.1, 90.7, 4], [19.9, 87.8, 6], [20.4, 84.7, 9], [20.8, 79.2, 1], [21.7, 81.3, 2], [22.3, 76.7, 3], [23.1, 72.9, 6], [23.8, 71.8, 4], [24.2, 65.9, 2], [25.4, 77.8, 2], [26.7, 74.3, 2], [29.1, 63.9, 2], [30.9, 63.7, 2], [45.4, 105.1, 10], [47.0, 95.5, 6], [48.2, 89.8, 2], [313.0, 436.3, 8], [717.7, 1013.4, 18]], "BEB_cross_section_Å²": {"12 eV": 0.0768, "15 eV": 0.198, "20 eV": 0.692, "30 eV": 4.16, "50 eV": 9.15, "70 eV": 11.6, "100 eV": 13.0, "200 eV": 12.5, "500 eV": 8.55, "1000 eV": 5.52}, "its_peak": {"eV": 128, "Å²": 13.2}, "BEB_rate_coefficient_for_Maxwellian_electrons_m³_per_s": {"kT = 2 eV": {"value": 4e-17, "with_the_methods'_highest_and_lowest_ionisation_energies": [3.6e-17, 4.3e-17]}, "kT = 3 eV": {"value": 4.2e-16, "with_the_methods'_highest_and_lowest_ionisation_energies": [4e-16, 4.3e-16]}, "kT = 5 eV": {"value": 4.5e-15, "with_the_methods'_highest_and_lowest_ionisation_energies": [4.4e-15, 4.5e-15]}, "kT = 10 eV": {"value": 4.1e-14, "with_the_methods'_highest_and_lowest_ionisation_energies": [4.1e-14, 4.2e-14]}}, "on_G₀W₀'s_levels": {"G₀W₀_levels_[binding_eV,kinetic_eV,electrons,make-up]": [[10.5, 65.5, 1, "58% C 2p, 29% F 2p"], [13.7, 82.9, 2, "66% F 2p, 26% C 2p"], [15.3, 84.9, 2, "78% F 2p"], [16.0, 89.2, 3, "88% F 2p"], [16.2, 96.4, 5, "100% F 2p"], [16.5, 93.3, 5, "99% F 2p"], [17.0, 90.2, 4, "99% F 2p"], [17.4, 87.2, 4, "98% F 2p"], [17.8, 85.0, 8, "97% F 2p"], [18.0, 83.4, 1, "95% F 2p"], [18.5, 73.3, 1, "82% F 2p"], [19.4, 70.6, 1, "74% F 2p, 23% C 2p"], [19.8, 83.8, 2, "82% F 2p"], [20.4, 81.4, 2, "78% F 2p"], [20.8, 73.4, 6, "70% F 2p, 22% C 2p"], [21.5, 72.7, 4, "66% F 2p, 20% C 2p"], [21.7, 65.3, 2, "57% F 2p, 33% C 2p"], [22.9, 81.2, 2, "65% F 2p"], [23.9, 76.8, 2, "50% F 2p"], [25.8, 64.7, 2, "30% C 2p, 26% F 2p"], [27.1, 66.7, 2, "35% C 2s, 23% C 2p"], [39.1, 105.6, 9, "81% F 2s"], [40.4, 98.5, 4, "74% F 2s"], [40.6, 87.7, 2, "67% F 2s, 24% C 2s", "DFT's"], [41.1, 92.7, 3, "71% F 2s"], [286.3, 435.8, 8, "100% C 1s", "DFT's"], [675.7, 1012.8, 18, "100% F 1s", "DFT's"]], "BEB_cross_section_Å²": {"12 eV": 0.0543, "15 eV": 0.208, "20 eV": 1.59, "30 eV": 6.22, "50 eV": 11.9, "70 eV": 14.5, "100 eV": 15.9, "200 eV": 14.9, "500 eV": 9.98, "1000 eV": 6.4}, "its_peak": {"eV": 118, "Å²": 16.0}, "BEB_rate_coefficient_for_Maxwellian_electrons_m³_per_s": {"kT = 2 eV": 4.8e-17, "kT = 3 eV": 6.4e-16, "kT = 5 eV": 7.1e-15, "kT = 10 eV": 6e-14}, "agreement": "Its first level, at 10.52 eV, is 4% above ωB97M-V's vertical ionisation energy. Its peak is 21% above that on Hartree–Fock's levels, and its rate at kT = 3 eV is 53% above theirs."}, "in_ωB97M-V": {"dipole_moment_D": 0.5, "mean_polarisability_Å³": 8.68}, "atoms_in_ωB97X-D3(BJ)_Å": "F 0.000 0.000 0.000; C 0.637 1.150 0.128; F 0.664 1.573 1.378; C 1.948 1.267 -0.643; F 2.401 2.531 -0.504; F 1.688 1.021 -1.945; C 3.066 0.283 -0.170; F 2.636 -0.977 -0.386; F 3.251 0.460 1.156; C 4.454 0.439 -0.867; F 4.988 1.633 -0.602; F 4.337 0.296 -2.188; F 5.273 -0.509 -0.402", "run_times": ["ωB97X-D3(BJ) relaxations of a neutral species, with its vibrations, and its single points in four functionals and with spin–orbit coupling, and its ions at that structure, its Hartree–Fock orbitals and its dipole in small fields, in PySCF (13 atoms): 1,436 s on 8 vCPUs (AMD EPYC).", "ωB97X-D3(BJ) single points of a neutral and its cation, with the neutral's Hartree–Fock orbitals and G0W0 levels, in PySCF (13 atoms): 357 s on 8 vCPUs (Intel Xeon)."]}